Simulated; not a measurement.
{"formula": "MnF5", "space_group": "P2_1", "property": "band gap", "method": {"name": "HSE06, without phonons or spin–orbit coupling", "program": "dft", "known_error": "In our tests on 44 magnetic insulators of 3d metals, HSE06 missed the measured gap, mostly an edge of absorption, by 0.7 eV on average, and was usually too wide."}, "notes": ["HSE06 can hold up moments and open a false gap in a compound that is really a metal, as many with one d electron or a mixed valence are.", "The remaining notes are on the crystal's structure and ground state.", "r²SCAN+U+rVV10 can choose the wrong magnetic order, or give one to a crystal that really has none."], "caution": "The crystal's structure or ground state is in some doubt; see the notes after the results.", "values": {"band_gap_eV": 2.19, "gap_type": "direct", "valence_top_at": "Γ", "conduction_bottom_at": "Γ", "least_direct_gap_eV": 2.19, "sizes_of_the_largest_moments_within_atomic_spheres_μB": {"Mn": 1.83, "F": 0.11}}, "structure": {"cell": {"a": 5.141, "b": 8.569, "c": 6.695, "beta": 95.6}, "sites": [["Mn", "2a", 0.1606, 0, 0.0555], ["Mn", "2a", 0.2911, 0.4076, 0.5866], ["F", "2a", 0.1512, 0.136, 0.2424], ["F", "2a", 0.1972, 0.8299, 0.9259], ["F", "2a", 0.0488, 0.5876, 0.1197], ["F", "2a", 0.1304, 0.4017, 0.8381], ["F", "2a", -0.011, 0.42, 0.4569], ["F", "2a", 0.43, 0.084, 0.9693], ["F", "2a", 0.377, 0.8863, 0.2601], ["F", "2a", 0.5586, 0.9089, 0.6278], ["F", "2a", 0.2839, 0.2092, 0.615], ["F", "2a", 0.3244, 0.6029, 0.6373]], "relaxed_in": "r²SCAN+U+rVV10 (U = 1.7 eV on Mn)", "starting_structure": "a guess, made by putting other elements into another crystal's structure, and relaxing or resizing it with learned potentials"}, "ground_state": {"method": "r²SCAN+U+rVV10", "program": "dft", "energy_above_hull_meV_per_atom": 62, "band_gap_eV": 0.46, "magnetic_order": "ferromagnetic"}, "notes_on_the_results": {"notes": ["Both edges belong to the majority spin.", "The remaining notes are on the crystal's structure and ground state.", "The crystal's relaxation moved far from the starting structure."]}, "run_times": {"this_property": ["HSE06 single point with band energies (24 atoms, 24 k-points, bands at 4 k-points, spin-polarised): 95 s on 16 vCPUs (AMD EPYC)."]}}